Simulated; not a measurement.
{"series": "A film of wurtzite Al₀.₆₇Sc₀.₃₃N (0001), 8 cation planes thick, at the polar bulk's lattice, between two like electrodes, with 1/3 N added for each outermost cation at the top face", "what_changes": "both electrodes", "about": "These values are gathered from the members' own records, and the series may have further members that aren't given here. A pair of members is compared in the methods that have both. The methods disagree on it if two put it in opposite orders, each by more than any stated margin, and it's otherwise too close to tell if one is within that margin. Signs are counted likewise. A percentage is null where the mean size is within the margin. Agreement between methods doesn't show that they're right.", "quantities": [{"quantity": "the electron barrier at the top electrode, with the polarisation pointing towards it, with HSE06's band edges, in eV", "methods_and_checks": ["Each is a shorted, periodic stack at 0 K, relaxed in r²SCAN+rVV10 in VASP from one domain, with interfaces that the learned potential PET-MAD proposed. The other methods are single points on that structure. The electrodes are strained onto the film, by amounts and in cells that can differ between members. An alloy is one ordered arrangement. A stack with an electrode of pure Fe, Co or Ni has collinear spin, and any other has no spin, even if it's magnetic. A barrier is the distance from the Fermi level to the film's band edge, extrapolated to its outermost cations along the straight line of the electrostatic potential at its middle's atoms, whose slope is the field. In a polar (001) fluorite that line is fitted with a tail from each face, which falls to 31% a plane, so its field is the one that the middle would have without the faces' distortions. The values with HSE06's edges are r²SCAN+rVV10's, moved by HSE06's shift of the edge in the film's bulk, so for one bulk their changes are r²SCAN+rVV10's own. These ideal interfaces miss our marks against measured ones, which are rough, oxidised and full of defects. Our 52 barriers with HSE06's edges are a mean of 0.6 eV (28%) off, counting three that we couldn't calculate as wholly wrong, and their changes between electrodes 0.47 eV (94%), with 71% of signs right. In GaN the Fermi level always came out too near the valence band, by up to 1.2 eV. In our own tests, HSE06 in the whole stack differed from its edges alone by a mean of 0.15 eV, and by up to 0.7 (25%). An electrode twice as thick moved two stacks' barriers by up to 0.07 eV (3%), and Quantum ESPRESSO matched VASP's PBEsol barriers to a mean of 0.01 eV (under 1%). Faces of nearly the same energy can have very different barriers, and the search can miss a lower one. Between HfO₂, Hf₀.₅Zr₀.₅O₂ and ZrO₂ on one electrode, beyond the usual shift between those films, 30% of the barriers differed by over 0.25 eV (14% of their mean), and the worst by 2.5 eV, which can reverse the change on switching. So such a difference may come from the face that was found, and not from the film or electrode."], "members": [{"member": "Al(111)", "note": "Its cell has 28 Å², with an electrode strained by up to 1%. It has doubts on a distorted electrode and the k-mesh.", "HSE06's edges on r²SCAN+rVV10's line-up": 1.2}, {"member": "Mo(110)", "note": "Its cell has 83 Å², with an electrode strained by up to 4%. It has doubts on a distorted electrode.", "HSE06's edges on r²SCAN+rVV10's line-up": 1.91}, {"member": "Pt(111)", "note": "Its cell has 28 Å², with an electrode strained by up to 2%.", "HSE06's edges on r²SCAN+rVV10's line-up": 2.52}, {"member": "Ru(0001)", "note": "Its cell has 83 Å², with an electrode strained by up to 1%.", "HSE06's edges on r²SCAN+rVV10's line-up": 2.23}, {"member": "Ti-ended TiN(111)", "note": "Its cell has 28 Å², with an electrode strained by up to 6%. ", "HSE06's edges on r²SCAN+rVV10's line-up": 1.98}, {"member": "W(110)", "note": "Its cell has 83 Å², with an electrode strained by up to 5%.", "HSE06's edges on r²SCAN+rVV10's line-up": 1.95}]}, {"quantity": "the electron barrier at the top electrode, with the polarisation pointing towards it, in eV", "methods_and_checks": ["Each is a shorted, periodic stack at 0 K, relaxed in r²SCAN+rVV10 in VASP from one domain, with interfaces that the learned potential PET-MAD proposed. The other methods are single points on that structure. The electrodes are strained onto the film, by amounts and in cells that can differ between members. An alloy is one ordered arrangement. A stack with an electrode of pure Fe, Co or Ni has collinear spin, and any other has no spin, even if it's magnetic. A barrier is the distance from the Fermi level to the film's band edge, extrapolated to its outermost cations along the straight line of the electrostatic potential at its middle's atoms, whose slope is the field. In a polar (001) fluorite that line is fitted with a tail from each face, which falls to 31% a plane, so its field is the one that the middle would have without the faces' distortions. These ideal interfaces miss our marks against measured ones, which are rough, oxidised and full of defects. Our 52 barriers with HSE06's edges are a mean of 0.6 eV (28%) off, counting three that we couldn't calculate as wholly wrong, and their changes between electrodes 0.47 eV (94%), with 71% of signs right. In GaN the Fermi level always came out too near the valence band, by up to 1.2 eV. In our own tests, HSE06 in the whole stack differed from its edges alone by a mean of 0.15 eV, and by up to 0.7 (25%). An electrode twice as thick moved two stacks' barriers by up to 0.07 eV (3%), and Quantum ESPRESSO matched VASP's PBEsol barriers to a mean of 0.01 eV (under 1%). Faces of nearly the same energy can have very different barriers, and the search can miss a lower one. Between HfO₂, Hf₀.₅Zr₀.₅O₂ and ZrO₂ on one electrode, beyond the usual shift between those films, 30% of the barriers differed by over 0.25 eV (14% of their mean), and the worst by 2.5 eV, which can reverse the change on switching. So such a difference may come from the face that was found, and not from the film or electrode."], "members": [{"member": "Al(111)", "note": "Its cell has 28 Å², with an electrode strained by up to 1%. It has doubts on a distorted electrode and the k-mesh.", "r²SCAN+rVV10": 0.86, "PBEsol": 0.63, "LDA": 0.57, "RPBE": 0.75, "TASK": 1.16}, {"member": "Mo(110)", "note": "Its cell has 83 Å², with an electrode strained by up to 4%. It has doubts on a distorted electrode.", "r²SCAN+rVV10": 1.58, "PBEsol": 1.3, "LDA": 1.25, "RPBE": 1.41, "TASK": 1.94}, {"member": "Pt(111)", "note": "Its cell has 28 Å², with an electrode strained by up to 2%.", "r²SCAN+rVV10": 2.18, "PBEsol": 1.85, "LDA": 1.8, "RPBE": 1.94, "TASK": 2.66}, {"member": "Ru(0001)", "note": "Its cell has 83 Å², with an electrode strained by up to 1%.", "r²SCAN+rVV10": 1.9, "PBEsol": 1.6, "LDA": 1.55, "RPBE": 1.7, "TASK": 2.31}, {"member": "Ti-ended TiN(111)", "note": "Its cell has 28 Å², with an electrode strained by up to 6%. ", "r²SCAN+rVV10": 1.64, "PBEsol": 1.35, "LDA": 1.29, "RPBE": 1.47, "TASK": 1.99}, {"member": "W(110)", "note": "Its cell has 83 Å², with an electrode strained by up to 5%.", "r²SCAN+rVV10": 1.61, "PBEsol": 1.32, "LDA": 1.27, "RPBE": 1.43, "TASK": 1.98}], "agreement": {"all methods": {"on_each_member's_sign": {"agree": 6, "disagree": 0}, "on_each_pair's_order": {"agree": 12, "disagree": 0, "too_close_to_tell": 3}}, "PBEsol against r²SCAN+rVV10": {"on_each_member's_sign": {"agree": 6, "disagree": 0}, "on_each_pair's_order": {"agree": 12, "disagree": 0, "too_close_to_tell": 3}, "mean_difference": -0.287, "mean_absolute_difference_as_percent_of_the_mean_size": 17.6, "mean_absolute_difference_in_changes_between_members_as_percent_of_their_mean_size": 7.4}, "LDA against r²SCAN+rVV10": {"on_each_member's_sign": {"agree": 6, "disagree": 0}, "on_each_pair's_order": {"agree": 12, "disagree": 0, "too_close_to_tell": 3}, "mean_difference": -0.34, "mean_absolute_difference_as_percent_of_the_mean_size": 20.9, "mean_absolute_difference_in_changes_between_members_as_percent_of_their_mean_size": 6.9}, "RPBE against r²SCAN+rVV10": {"on_each_member's_sign": {"agree": 6, "disagree": 0}, "on_each_pair's_order": {"agree": 13, "disagree": 0, "too_close_to_tell": 2}, "mean_difference": -0.178, "mean_absolute_difference_as_percent_of_the_mean_size": 11.0, "mean_absolute_difference_in_changes_between_members_as_percent_of_their_mean_size": 9.9}, "TASK against r²SCAN+rVV10": {"on_each_member's_sign": {"agree": 6, "disagree": 0}, "on_each_pair's_order": {"agree": 12, "disagree": 0, "too_close_to_tell": 3}, "mean_difference": 0.378, "mean_absolute_difference_as_percent_of_the_mean_size": 23.2, "mean_absolute_difference_in_changes_between_members_as_percent_of_their_mean_size": 14.4}}}, {"quantity": "the electron barrier at the top electrode, with the polarisation pointing away from it, with HSE06's band edges, in eV", "methods_and_checks": ["Each is a shorted, periodic stack at 0 K, relaxed in r²SCAN+rVV10 in VASP from one domain, with interfaces that the learned potential PET-MAD proposed. The other methods are single points on that structure. The electrodes are strained onto the film, by amounts and in cells that can differ between members. An alloy is one ordered arrangement. A stack with an electrode of pure Fe, Co or Ni has collinear spin, and any other has no spin, even if it's magnetic. A barrier is the distance from the Fermi level to the film's band edge, extrapolated to its outermost cations along the straight line of the electrostatic potential at its middle's atoms, whose slope is the field. In a polar (001) fluorite that line is fitted with a tail from each face, which falls to 31% a plane, so its field is the one that the middle would have without the faces' distortions. The values with HSE06's edges are r²SCAN+rVV10's, moved by HSE06's shift of the edge in the film's bulk, so for one bulk their changes are r²SCAN+rVV10's own. These ideal interfaces miss our marks against measured ones, which are rough, oxidised and full of defects. Our 52 barriers with HSE06's edges are a mean of 0.6 eV (28%) off, counting three that we couldn't calculate as wholly wrong, and their changes between electrodes 0.47 eV (94%), with 71% of signs right. In GaN the Fermi level always came out too near the valence band, by up to 1.2 eV. In our own tests, HSE06 in the whole stack differed from its edges alone by a mean of 0.15 eV, and by up to 0.7 (25%). An electrode twice as thick moved two stacks' barriers by up to 0.07 eV (3%), and Quantum ESPRESSO matched VASP's PBEsol barriers to a mean of 0.01 eV (under 1%). Faces of nearly the same energy can have very different barriers, and the search can miss a lower one. Between HfO₂, Hf₀.₅Zr₀.₅O₂ and ZrO₂ on one electrode, beyond the usual shift between those films, 30% of the barriers differed by over 0.25 eV (14% of their mean), and the worst by 2.5 eV, which can reverse the change on switching. So such a difference may come from the face that was found, and not from the film or electrode."], "members": [{"member": "Al(111)", "note": "Its cell has 28 Å², with an electrode strained by up to 1%. It has doubts on a distorted electrode and the k-mesh.", "HSE06's edges on r²SCAN+rVV10's line-up": 1.18}, {"member": "Mo(110)", "note": "Its cell has 83 Å², with an electrode strained by up to 4%. It has doubts on a distorted electrode.", "HSE06's edges on r²SCAN+rVV10's line-up": 1.52}, {"member": "Pt(111)", "note": "Its cell has 28 Å², with an electrode strained by up to 2%.", "HSE06's edges on r²SCAN+rVV10's line-up": 2.61}, {"member": "Ru(0001)", "note": "Its cell has 83 Å², with an electrode strained by up to 1%.", "HSE06's edges on r²SCAN+rVV10's line-up": 2.34}, {"member": "Ti-ended TiN(111)", "note": "Its cell has 28 Å², with an electrode strained by up to 6%. ", "HSE06's edges on r²SCAN+rVV10's line-up": -0.04}, {"member": "W(110)", "note": "Its cell has 83 Å², with an electrode strained by up to 5%.", "HSE06's edges on r²SCAN+rVV10's line-up": 1.58}]}, {"quantity": "the electron barrier at the top electrode, with the polarisation pointing away from it, in eV", "methods_and_checks": ["Each is a shorted, periodic stack at 0 K, relaxed in r²SCAN+rVV10 in VASP from one domain, with interfaces that the learned potential PET-MAD proposed. The other methods are single points on that structure. The electrodes are strained onto the film, by amounts and in cells that can differ between members. An alloy is one ordered arrangement. A stack with an electrode of pure Fe, Co or Ni has collinear spin, and any other has no spin, even if it's magnetic. A barrier is the distance from the Fermi level to the film's band edge, extrapolated to its outermost cations along the straight line of the electrostatic potential at its middle's atoms, whose slope is the field. In a polar (001) fluorite that line is fitted with a tail from each face, which falls to 31% a plane, so its field is the one that the middle would have without the faces' distortions. These ideal interfaces miss our marks against measured ones, which are rough, oxidised and full of defects. Our 52 barriers with HSE06's edges are a mean of 0.6 eV (28%) off, counting three that we couldn't calculate as wholly wrong, and their changes between electrodes 0.47 eV (94%), with 71% of signs right. In GaN the Fermi level always came out too near the valence band, by up to 1.2 eV. In our own tests, HSE06 in the whole stack differed from its edges alone by a mean of 0.15 eV, and by up to 0.7 (25%). An electrode twice as thick moved two stacks' barriers by up to 0.07 eV (3%), and Quantum ESPRESSO matched VASP's PBEsol barriers to a mean of 0.01 eV (under 1%). Faces of nearly the same energy can have very different barriers, and the search can miss a lower one. Between HfO₂, Hf₀.₅Zr₀.₅O₂ and ZrO₂ on one electrode, beyond the usual shift between those films, 30% of the barriers differed by over 0.25 eV (14% of their mean), and the worst by 2.5 eV, which can reverse the change on switching. So such a difference may come from the face that was found, and not from the film or electrode."], "members": [{"member": "Al(111)", "note": "Its cell has 28 Å², with an electrode strained by up to 1%. It has doubts on a distorted electrode and the k-mesh.", "r²SCAN+rVV10": 0.84, "PBEsol": 0.61, "LDA": 0.55, "RPBE": 0.73, "TASK": 1.19}, {"member": "Mo(110)", "note": "Its cell has 83 Å², with an electrode strained by up to 4%. It has doubts on a distorted electrode.", "r²SCAN+rVV10": 1.18, "PBEsol": 0.93, "LDA": 0.89, "RPBE": 1.03, "TASK": 1.54}, {"member": "Pt(111)", "note": "Its cell has 28 Å², with an electrode strained by up to 2%.", "r²SCAN+rVV10": 2.27, "PBEsol": 1.9, "LDA": 1.87, "RPBE": 2.02, "TASK": 2.79}, {"member": "Ru(0001)", "note": "Its cell has 83 Å², with an electrode strained by up to 1%.", "r²SCAN+rVV10": 2.0, "PBEsol": 1.64, "LDA": 1.61, "RPBE": 1.77, "TASK": 2.48}, {"member": "Ti-ended TiN(111)", "note": "Its cell has 28 Å², with an electrode strained by up to 6%. ", "r²SCAN+rVV10": -0.37, "PBEsol": -0.42, "LDA": -0.44, "RPBE": -0.37}, {"member": "W(110)", "note": "Its cell has 83 Å², with an electrode strained by up to 5%.", "r²SCAN+rVV10": 1.24, "PBEsol": 0.97, "LDA": 0.94, "RPBE": 1.08, "TASK": 1.64}]}, {"quantity": "the upward polarisation in the film's middle, as a share of the bulk's at the same strain, after relaxing from the upward state", "methods_and_checks": ["Each is a shorted, periodic stack at 0 K, relaxed in r²SCAN+rVV10 in VASP from one domain, with interfaces that the learned potential PET-MAD proposed. The other methods are single points on that structure. The electrodes are strained onto the film, by amounts and in cells that can differ between members. An alloy is one ordered arrangement. A stack with an electrode of pure Fe, Co or Ni has collinear spin, and any other has no spin, even if it's magnetic. The barriers' changes on switching also miss our mark. Eight are a mean of 0.7 eV (130%) from measured ones, which is worse than guessing no change. SrRuO₃'s screening length on BaTiO₃ is 2.1 and 3.4 times two measured ones. An electrode twice as thick moved two stacks' changes by 0.05 eV (14 and 10%). Faces of nearly the same energy can have very different barriers, and the search can miss a lower one. Between HfO₂, Hf₀.₅Zr₀.₅O₂ and ZrO₂ on one electrode, beyond the usual shift between those films, 30% of the barriers differed by over 0.25 eV (14% of their mean), and the worst by 2.5 eV, which can reverse the change on switching. So such a difference may come from the face that was found, and not from the film or electrode."], "members": [{"member": "Al(111)", "note": "Its cell has 28 Å², with an electrode strained by up to 1%. It has doubts on a distorted electrode and the k-mesh.", "r²SCAN+rVV10": 1.0}, {"member": "Mo(110)", "note": "Its cell has 83 Å², with an electrode strained by up to 4%. It has doubts on a distorted electrode.", "r²SCAN+rVV10": 1.03}, {"member": "Pt(111)", "note": "Its cell has 28 Å², with an electrode strained by up to 2%.", "r²SCAN+rVV10": 1.01}, {"member": "Ru(0001)", "note": "Its cell has 83 Å², with an electrode strained by up to 1%.", "r²SCAN+rVV10": 1.02}, {"member": "Ti-ended TiN(111)", "note": "Its cell has 28 Å², with an electrode strained by up to 6%. ", "r²SCAN+rVV10": 1.05}, {"member": "W(110)", "note": "Its cell has 83 Å², with an electrode strained by up to 5%.", "r²SCAN+rVV10": 1.03}]}, {"quantity": "the downward polarisation in the film's middle, as a share of the bulk's at the same strain, after relaxing from the downward state", "methods_and_checks": ["Each is a shorted, periodic stack at 0 K, relaxed in r²SCAN+rVV10 in VASP from one domain, with interfaces that the learned potential PET-MAD proposed. The other methods are single points on that structure. The electrodes are strained onto the film, by amounts and in cells that can differ between members. An alloy is one ordered arrangement. A stack with an electrode of pure Fe, Co or Ni has collinear spin, and any other has no spin, even if it's magnetic. The barriers' changes on switching also miss our mark. Eight are a mean of 0.7 eV (130%) from measured ones, which is worse than guessing no change. SrRuO₃'s screening length on BaTiO₃ is 2.1 and 3.4 times two measured ones. An electrode twice as thick moved two stacks' changes by 0.05 eV (14 and 10%). Faces of nearly the same energy can have very different barriers, and the search can miss a lower one. Between HfO₂, Hf₀.₅Zr₀.₅O₂ and ZrO₂ on one electrode, beyond the usual shift between those films, 30% of the barriers differed by over 0.25 eV (14% of their mean), and the worst by 2.5 eV, which can reverse the change on switching. So such a difference may come from the face that was found, and not from the film or electrode."], "members": [{"member": "Al(111)", "note": "Its cell has 28 Å², with an electrode strained by up to 1%. It has doubts on a distorted electrode and the k-mesh.", "r²SCAN+rVV10": 1.02}, {"member": "Mo(110)", "note": "Its cell has 83 Å², with an electrode strained by up to 4%. It has doubts on a distorted electrode.", "r²SCAN+rVV10": 1.02}, {"member": "Pt(111)", "note": "Its cell has 28 Å², with an electrode strained by up to 2%.", "r²SCAN+rVV10": 1.0}, {"member": "Ru(0001)", "note": "Its cell has 83 Å², with an electrode strained by up to 1%.", "r²SCAN+rVV10": 0.99}, {"member": "Ti-ended TiN(111)", "note": "Its cell has 28 Å², with an electrode strained by up to 6%. ", "r²SCAN+rVV10": 1.1}, {"member": "W(110)", "note": "Its cell has 83 Å², with an electrode strained by up to 5%.", "r²SCAN+rVV10": 1.01}]}, {"quantity": "the top electrode's electron barrier with the polarisation pointing away from it, less that with it pointing towards it, in eV", "methods_and_checks": ["Each is a shorted, periodic stack at 0 K, relaxed in r²SCAN+rVV10 in VASP from one domain, with interfaces that the learned potential PET-MAD proposed. The other methods are single points on that structure. The electrodes are strained onto the film, by amounts and in cells that can differ between members. An alloy is one ordered arrangement. A stack with an electrode of pure Fe, Co or Ni has collinear spin, and any other has no spin, even if it's magnetic. A barrier is the distance from the Fermi level to the film's band edge, extrapolated to its outermost cations along the straight line of the electrostatic potential at its middle's atoms, whose slope is the field. In a polar (001) fluorite that line is fitted with a tail from each face, which falls to 31% a plane, so its field is the one that the middle would have without the faces' distortions. A cubic electrode on a perovskite starts from one registry in both polarities, and otherwise each polarity has its own lowest interfaces. A change in their bonding can outweigh the imperfect screening, and reverse the sign. The barriers' changes on switching also miss our mark. Eight are a mean of 0.7 eV (130%) from measured ones, which is worse than guessing no change. SrRuO₃'s screening length on BaTiO₃ is 2.1 and 3.4 times two measured ones. An electrode twice as thick moved two stacks' changes by 0.05 eV (14 and 10%). Faces of nearly the same energy can have very different barriers, and the search can miss a lower one. Between HfO₂, Hf₀.₅Zr₀.₅O₂ and ZrO₂ on one electrode, beyond the usual shift between those films, 30% of the barriers differed by over 0.25 eV (14% of their mean), and the worst by 2.5 eV, which can reverse the change on switching. So such a difference may come from the face that was found, and not from the film or electrode."], "members": [{"member": "Al(111)", "note": "Its cell has 28 Å², with an electrode strained by up to 1%. It has doubts on a distorted electrode and the k-mesh.", "r²SCAN+rVV10": -0.02, "PBEsol": -0.02, "LDA": -0.02, "RPBE": -0.02, "TASK": 0.03}, {"member": "Mo(110)", "note": "Its cell has 83 Å², with an electrode strained by up to 4%. It has doubts on a distorted electrode.", "r²SCAN+rVV10": -0.39, "PBEsol": -0.38, "LDA": -0.36, "RPBE": -0.38, "TASK": -0.4}, {"member": "Pt(111)", "note": "Its cell has 28 Å², with an electrode strained by up to 2%."}, {"member": "Ru(0001)", "note": "Its cell has 83 Å², with an electrode strained by up to 1%.", "r²SCAN+rVV10": 0.11, "PBEsol": 0.04, "LDA": 0.06, "TASK": 0.17}, {"member": "Ti-ended TiN(111)", "note": "Its cell has 28 Å², with an electrode strained by up to 6%. ", "r²SCAN+rVV10": -2.02, "PBEsol": -1.77, "LDA": -1.73, "RPBE": -1.84, "TASK": -2.24}, {"member": "W(110)", "note": "Its cell has 83 Å², with an electrode strained by up to 5%.", "r²SCAN+rVV10": -0.37, "PBEsol": -0.35, "LDA": -0.33, "RPBE": -0.36, "TASK": -0.34}]}, {"quantity": "the top electrode's effective screening length, in Å", "methods_and_checks": ["Each is a shorted, periodic stack at 0 K, relaxed in r²SCAN+rVV10 in VASP from one domain, with interfaces that the learned potential PET-MAD proposed. The other methods are single points on that structure. The electrodes are strained onto the film, by amounts and in cells that can differ between members. An alloy is one ordered arrangement. A stack with an electrode of pure Fe, Co or Ni has collinear spin, and any other has no spin, even if it's magnetic. A barrier is the distance from the Fermi level to the film's band edge, extrapolated to its outermost cations along the straight line of the electrostatic potential at its middle's atoms, whose slope is the field. In a polar (001) fluorite that line is fitted with a tail from each face, which falls to 31% a plane, so its field is the one that the middle would have without the faces' distortions. The effective screening length is ε₀ times the barrier's change on switching, over the displacement field's. A cubic electrode on a perovskite starts from one registry in both polarities, and otherwise each polarity has its own lowest interfaces. A change in their bonding can outweigh the imperfect screening, and reverse the sign. The barriers' changes on switching also miss our mark. Eight are a mean of 0.7 eV (130%) from measured ones, which is worse than guessing no change. SrRuO₃'s screening length on BaTiO₃ is 2.1 and 3.4 times two measured ones. An electrode twice as thick moved two stacks' changes by 0.05 eV (14 and 10%). Faces of nearly the same energy can have very different barriers, and the search can miss a lower one. Between HfO₂, Hf₀.₅Zr₀.₅O₂ and ZrO₂ on one electrode, beyond the usual shift between those films, 30% of the barriers differed by over 0.25 eV (14% of their mean), and the worst by 2.5 eV, which can reverse the change on switching. So such a difference may come from the face that was found, and not from the film or electrode."], "members": [{"member": "Al(111)", "note": "Its cell has 28 Å², with an electrode strained by up to 1%. It has doubts on a distorted electrode and the k-mesh.", "r²SCAN+rVV10": -0.001}, {"member": "Mo(110)", "note": "Its cell has 83 Å², with an electrode strained by up to 4%. It has doubts on a distorted electrode.", "r²SCAN+rVV10": -0.016}, {"member": "Pt(111)", "note": "Its cell has 28 Å², with an electrode strained by up to 2%."}, {"member": "Ru(0001)", "note": "Its cell has 83 Å², with an electrode strained by up to 1%."}, {"member": "Ti-ended TiN(111)", "note": "Its cell has 28 Å², with an electrode strained by up to 6%. ", "r²SCAN+rVV10": -0.075}, {"member": "W(110)", "note": "Its cell has 83 Å², with an electrode strained by up to 5%.", "r²SCAN+rVV10": -0.015}]}, {"quantity": "the built-in voltage, as the top's electron barrier less the bottom's at no displacement field, in V", "methods_and_checks": ["Each is a shorted, periodic stack at 0 K, relaxed in r²SCAN+rVV10 in VASP from one domain, with interfaces that the learned potential PET-MAD proposed. The other methods are single points on that structure. The electrodes are strained onto the film, by amounts and in cells that can differ between members. An alloy is one ordered arrangement. A stack with an electrode of pure Fe, Co or Ni has collinear spin, and any other has no spin, even if it's magnetic. A barrier is the distance from the Fermi level to the film's band edge, extrapolated to its outermost cations along the straight line of the electrostatic potential at its middle's atoms, whose slope is the field. In a polar (001) fluorite that line is fitted with a tail from each face, which falls to 31% a plane, so its field is the one that the middle would have without the faces' distortions. The four built-in voltages that we checked against measurements were a mean of 1.3 V (about 190%) off, and two had the wrong sign. Faces of nearly the same energy can have very different barriers, and the search can miss a lower one. Between HfO₂, Hf₀.₅Zr₀.₅O₂ and ZrO₂ on one electrode, beyond the usual shift between those films, 30% of the barriers differed by over 0.25 eV (14% of their mean), and the worst by 2.5 eV, which can reverse the change on switching. So such a difference may come from the face that was found, and not from the film or electrode."], "members": [{"member": "Al(111)", "note": "Its cell has 28 Å², with an electrode strained by up to 1%. It has doubts on a distorted electrode and the k-mesh.", "r²SCAN+rVV10": -0.14, "TASK": -0.16}, {"member": "Mo(110)", "note": "Its cell has 83 Å², with an electrode strained by up to 4%. It has doubts on a distorted electrode.", "r²SCAN+rVV10": 0.14, "TASK": 0.16}, {"member": "Pt(111)", "note": "Its cell has 28 Å², with an electrode strained by up to 2%."}, {"member": "Ru(0001)", "note": "Its cell has 83 Å², with an electrode strained by up to 1%.", "r²SCAN+rVV10": 0.39, "PBEsol": 0.36, "LDA": 0.36, "RPBE": 0.37, "TASK": 0.44}, {"member": "Ti-ended TiN(111)", "note": "Its cell has 28 Å², with an electrode strained by up to 6%. ", "r²SCAN+rVV10": -0.54, "PBEsol": -0.51, "LDA": -0.51, "RPBE": -0.52, "TASK": -0.58}, {"member": "W(110)", "note": "Its cell has 83 Å², with an electrode strained by up to 5%.", "r²SCAN+rVV10": 0.19, "PBEsol": 0.17, "LDA": 0.17, "RPBE": 0.17}]}, {"quantity": "the energy polarised upwards less downwards, in J/m²", "methods_and_checks": ["Each is a shorted, periodic stack at 0 K, relaxed in r²SCAN+rVV10 in VASP from one domain, with interfaces that the learned potential PET-MAD proposed. The other methods are single points on that structure. The electrodes are strained onto the film, by amounts and in cells that can differ between members. An alloy is one ordered arrangement. A stack with an electrode of pure Fe, Co or Ni has collinear spin, and any other has no spin, even if it's magnetic. These energies have no measured values to be checked against. Faces of nearly the same energy can have very different barriers, and the search can miss a lower one. Between HfO₂, Hf₀.₅Zr₀.₅O₂ and ZrO₂ on one electrode, beyond the usual shift between those films, 30% of the barriers differed by over 0.25 eV (14% of their mean), and the worst by 2.5 eV, which can reverse the change on switching. So such a difference may come from the face that was found, and not from the film or electrode."]}, {"quantity": "the energy of the change, with the film polarised upwards, in eV for each atom or OH added, removed or replaced, against the gases' molecules", "methods_and_checks": ["Each is a shorted, periodic stack at 0 K, relaxed in r²SCAN+rVV10 in VASP from one domain, with interfaces that the learned potential PET-MAD proposed. The other methods are single points on that structure. The electrodes are strained onto the film, by amounts and in cells that can differ between members. An alloy is one ordered arrangement. A stack with an electrode of pure Fe, Co or Ni has collinear spin, and any other has no spin, even if it's magnetic. These energies have no measured values to be checked against. Faces of nearly the same energy can have very different barriers, and the search can miss a lower one. Between HfO₂, Hf₀.₅Zr₀.₅O₂ and ZrO₂ on one electrode, beyond the usual shift between those films, 30% of the barriers differed by over 0.25 eV (14% of their mean), and the worst by 2.5 eV, which can reverse the change on switching. So such a difference may come from the face that was found, and not from the film or electrode."], "members": [{"member": "Al(111)", "note": "Its cell has 28 Å², with an electrode strained by up to 1%. It has doubts on a distorted electrode and the k-mesh.", "r²SCAN+rVV10": -2.72, "PBEsol": -2.29, "LDA": -2.75, "RPBE": -1.68}, {"member": "Mo(110)", "note": "Its cell has 83 Å², with an electrode strained by up to 4%. It has doubts on a distorted electrode.", "r²SCAN+rVV10": -2.19, "PBEsol": -2.0, "LDA": -2.36, "RPBE": -1.49}, {"member": "Pt(111)", "note": "Its cell has 28 Å², with an electrode strained by up to 2%.", "PBEsol": 0.17, "LDA": -0.18, "RPBE": 0.76}, {"member": "Ru(0001)", "note": "Its cell has 83 Å², with an electrode strained by up to 1%.", "r²SCAN+rVV10": -1.21, "PBEsol": -1.17, "LDA": -1.53, "RPBE": -0.55}, {"member": "Ti-ended TiN(111)", "note": "Its cell has 28 Å², with an electrode strained by up to 6%. ", "r²SCAN+rVV10": -2.47, "PBEsol": -2.08, "LDA": -2.44, "RPBE": -1.67}, {"member": "W(110)", "note": "Its cell has 83 Å², with an electrode strained by up to 5%.", "r²SCAN+rVV10": -2.3, "PBEsol": -2.11, "LDA": -2.49, "RPBE": -1.57}]}, {"quantity": "the energy of the change, with the film polarised downwards, in eV for each atom or OH added, removed or replaced, against the gases' molecules", "methods_and_checks": ["Each is a shorted, periodic stack at 0 K, relaxed in r²SCAN+rVV10 in VASP from one domain, with interfaces that the learned potential PET-MAD proposed. The other methods are single points on that structure. The electrodes are strained onto the film, by amounts and in cells that can differ between members. An alloy is one ordered arrangement. A stack with an electrode of pure Fe, Co or Ni has collinear spin, and any other has no spin, even if it's magnetic. These energies have no measured values to be checked against. Faces of nearly the same energy can have very different barriers, and the search can miss a lower one. Between HfO₂, Hf₀.₅Zr₀.₅O₂ and ZrO₂ on one electrode, beyond the usual shift between those films, 30% of the barriers differed by over 0.25 eV (14% of their mean), and the worst by 2.5 eV, which can reverse the change on switching. So such a difference may come from the face that was found, and not from the film or electrode."], "members": [{"member": "Al(111)", "note": "Its cell has 28 Å², with an electrode strained by up to 1%. It has doubts on a distorted electrode and the k-mesh.", "r²SCAN+rVV10": -2.79, "PBEsol": -2.43, "LDA": -2.88, "RPBE": -1.95}, {"member": "Mo(110)", "note": "Its cell has 83 Å², with an electrode strained by up to 4%. It has doubts on a distorted electrode.", "r²SCAN+rVV10": -0.96, "PBEsol": -1.12, "LDA": -1.6, "RPBE": -0.16}, {"member": "Pt(111)", "note": "Its cell has 28 Å², with an electrode strained by up to 2%.", "r²SCAN+rVV10": 0.8, "PBEsol": 0.62, "LDA": 0.26, "RPBE": 1.21}, {"member": "Ru(0001)", "note": "Its cell has 83 Å², with an electrode strained by up to 1%.", "r²SCAN+rVV10": 0.79, "PBEsol": 0.76, "LDA": 0.37, "RPBE": 1.43}, {"member": "Ti-ended TiN(111)", "note": "Its cell has 28 Å², with an electrode strained by up to 6%. ", "r²SCAN+rVV10": -1.3, "PBEsol": -1.06, "LDA": -1.48, "RPBE": -0.35}, {"member": "W(110)", "note": "Its cell has 83 Å², with an electrode strained by up to 5%.", "r²SCAN+rVV10": -0.93, "PBEsol": -0.88, "LDA": -1.3, "RPBE": -0.11}], "agreement": {"all methods": {"on_each_member's_sign": {"agree": 6, "disagree": 0}, "on_each_pair's_order": {"agree": 12, "disagree": 1, "too_close_to_tell": 2}}, "PBEsol against r²SCAN+rVV10": {"on_each_member's_sign": {"agree": 6, "disagree": 0}, "on_each_pair's_order": {"agree": 12, "disagree": 1, "too_close_to_tell": 2}, "mean_difference": 0.0467, "mean_absolute_difference_as_percent_of_the_mean_size": 13.5, "mean_absolute_difference_in_changes_between_members_as_percent_of_their_mean_size": 16.4}, "LDA against r²SCAN+rVV10": {"on_each_member's_sign": {"agree": 6, "disagree": 0}, "on_each_pair's_order": {"agree": 12, "disagree": 1, "too_close_to_tell": 2}, "mean_difference": -0.373, "mean_absolute_difference_as_percent_of_the_mean_size": 29.6, "mean_absolute_difference_in_changes_between_members_as_percent_of_their_mean_size": 16.0}, "RPBE against r²SCAN+rVV10": {"on_each_member's_sign": {"agree": 6, "disagree": 0}, "on_each_pair's_order": {"agree": 13, "disagree": 0, "too_close_to_tell": 2}, "mean_difference": 0.743, "mean_absolute_difference_as_percent_of_the_mean_size": 58.9, "mean_absolute_difference_in_changes_between_members_as_percent_of_their_mean_size": 13.7}}}]}